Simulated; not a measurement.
{"formula": "C20H32O6", "space_group": "C2", "property": "orbital make-up of the electronic states", "method": {"name": "r²SCAN+rVV10, with Löwdin's projections of the states", "program": "our DFT code", "known_error": "In our tests on 61 crystals, our DFT code and VASP agreed within 0.05 eV on a centre and 1 point on a share nine times in ten, but another choice of orbitals often changes a share by 10 to 60% of itself, and typically moves a centre by 0.1 eV, or by 0.3 for an early metal's d and 0.7 for a metal's p."}, "notes": ["Our DFT code projects the states on free atoms' orbitals, made orthogonal by Löwdin's method, and our own script averages over energy, so counts and shares are approximate.", "A shell's centre is the mean energy of the middle 80% of its filled states, over all its element's atoms, and its marks are the means around their 10% and 90% points. Its count includes its share of the bonds, so a formally empty shell has one too.", "What a shell has below the lowest energy that is counted, as in the 2s bands of N, O and F, is left out, so its count can be short.", "Energies are from the valence-band top, and states are counted down to −12 eV. A shell may have gaps between its marks, so its centre is a mean and needn't be a level. Weight in a distant band can pull a mark far out, and the centre too.", "The shares of the highest filled and the lowest empty state are means over any states that are degenerate with them. Those within 0.3 eV can differ, since a flatter band nearby can outweigh that state.", "The rest of the states lies in shells that aren't named, such as most elements' outer s, or in no orbital, as between the atoms.", "The remaining notes are on the crystal's structure and ground state.", "In a crystal of molecules, the gap in r²SCAN+rVV10 was typically 35 to 45% narrower than by G₀W₀ in our tests."], "structure": {"cell": {"a": 17.351, "b": 5.446, "c": 12.725, "beta": 126.31}, "sites": [["C", "4c", 0.0073, -0.0248, 0.2342], ["C", "4c", 0.0395, 0.8296, 0.1637], ["C", "4c", 0.0578, 0.1888, 0.8514], ["C", "4c", 0.0877, 0.3461, 0.7828], ["C", "4c", 0.0908, 0.0677, 0.3655], ["C", "4c", 0.1008, 1, 0.474], ["C", "4c", 0.1433, 0.2792, 0.6547], ["C", "4c", 0.1593, 0.2407, 0.3679], ["C", "4c", 0.1797, 0.0864, 0.6088], ["C", "4c", 0.1926, 0.2622, 0.0693], ["H", "4c", 0.0224, 0.7528, 0.9266], ["H", "4c", 0.0357, 0.8561, 0.75], ["H", "4c", 0.0186, 0.3104, 0.8742], ["H", "4c", 0.0256, 0.4353, 0.6971], ["H", "4c", 0.0496, 0.8739, 0.4673], ["H", "4c", 0.0776, 0.9449, 0.138], ["H", "4c", 0.0869, 0.68, 0.2251], ["H", "4c", 0.1387, 0.4881, 0.8469], ["H", "4c", 0.1573, 0.4219, 0.4034], ["H", "4c", 0.1467, 0.3857, 0.0785], ["H", "4c", 0.1425, 0.2645, 0.2713], ["H", "4c", 0.2075, 0.9316, 0.6759], ["H", "4c", 0.2333, 0.1765, 0.4317], ["H", "4c", 0.2371, 0.3734, 0.0528], ["H", "4c", 0.2374, 0.1708, 0.6103], ["H", "4c", 0.2393, 0.1613, 0.1603], ["O", "4c", 0.1314, 0.1862, 0.7418], ["O", "4c", 0.137, 0.086, 0.9696], ["O", "4c", 0.126, 0.4904, 0.6178]], "relaxed_in": "r²SCAN+rVV10", "starting_structure": "a measured one from the Crystallography Open Database"}, "values": {"filled_shells": {"C 2p": {"electrons_per_atom": 2.8, "centre_eV": -4.78, "lower_mark_eV": -8.4, "upper_mark_eV": -1.6}, "H 1s": {"electrons_per_atom": 0.7, "centre_eV": -4.9, "lower_mark_eV": -9.6, "upper_mark_eV": -2.1}, "O 2p": {"electrons_per_atom": 4.4, "centre_eV": -3.69, "lower_mark_eV": -7.7, "upper_mark_eV": -0.8}}, "shares_within_0.3_eV_of_the_valence_band_top_percent": {"C 2p": 76, "O 2p": 14, "H 1s": 7, "the rest": 3}, "shares_within_0.3_eV_of_the_conduction_band_bottom_percent": {"C 2p": 63, "O 2p": 20, "H 1s": 9, "the rest": 8}, "shares_of_the_highest_filled_state_percent": {"C 2p": 81, "O 2p": 9, "H 1s": 7, "the rest": 3}, "shares_of_the_lowest_empty_state_percent": {"C 2p": 60, "O 2p": 20, "H 1s": 11, "the rest": 9}}, "ground_state": {"method": "r²SCAN+rVV10", "program": "our DFT code", "energy_above_hull_meV_per_atom": 169, "magnetic_order": "none"}, "notes_on_the_results": {"notes": ["The remaining notes are on the crystal's structure and ground state.", "Its volume ends 8% smaller than in the measured structure from which it began. The calculation leaves out thermal and zero-point expansion."]}, "run_times": {"this_property": ["Our DFT code, r²SCAN+rVV10 single point with density of states (58 atoms, 5×5×5 k-mesh, 11×11×11 k-mesh for the density of states): 5.5 min on 16 vCPUs (AMD EPYC)."]}}